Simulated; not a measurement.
{"material": "amorphous W₇₄N₂₁Al₅", "nominal_atomic_percent": {"Al": 5.0, "N": 21.0, "W": 74.0}, "how_its_cells_were_made": "The learned potential PET-MAD-S 1.6 cooled 6 melts of about 100 atoms (starting temperature 4400 to 4500 K) at 96 to 290 K/ps, with its pressure corrected to DFT's, to 45% of their starting temperature, and then to 300 K in a few ps. VASP, in r²SCAN at one k-point, without spin, then relaxed each glass's atoms and volume at 0 K. Springs keep nitrogen atoms from pairing while a cell is hot, so a real melt might lose that nitrogen as gas. So fast a quench leaves more disorder than a real glass has, and the composition may really crystallise or unmix.", "cell": "Number 3 of 6. One cell's values scatter about the glass's.", "atoms_in_the_cell": {"Al": 5, "N": 21, "W": 74}, "structure": {"method": "A learned potential's quench, relaxed in r²SCAN by VASP.", "cubic_cell_side_angstrom": 11.3, "positions_angstrom": {"Al": [[7.38, 1.59, 2.56], [8.95, 2.65, 8.29], [0.27, 9.62, 4.55], [7.3, 4.31, 2.97], [2.21, 1.39, 2.33]], "N": [[10.34, 5.06, 6.31], [7.71, 1.3, 10.76], [9.8, 2.24, 6.4], [4.68, 2.6, 11.09], [10.58, 0.22, 10.5], [10.56, 5.87, 9.37], [4.13, 2.89, 5.66], [8.1, 9.9, 8.01], [0.01, 8.63, 6.31], [11.02, 4.69, 1.55], [5.8, 8.33, 9.39], [2.72, 7.69, 2.23], [9.78, 2.58, 0.47], [1.83, 8.69, 9.44], [5.93, 3.35, 7.7], [7.17, 4.63, 10.98], [2.87, 6.27, 0.08], [10.77, 3.17, 8.94], [1.24, 2.13, 3.97], [4.03, 8.77, 0.11], [8.24, 4.41, 8.53]], "W": [[3.1, 9.82, 6.35], [1.47, 3.71, 1.17], [6.66, 1.59, 7.06], [6.32, 9.86, 6.87], [9.86, 0.28, 5.62], [4.36, 7.4, 6.35], [3.36, 5.53, 8.4], [2.92, 3.28, 4.02], [9.8, 3.25, 2.46], [0.1, 1.76, 7.55], [1.33, 5.76, 10.17], [0.07, 1.39, 0.54], [9.29, 8.71, 6.84], [9.18, 6.26, 7.68], [8.59, 5.94, 10.27], [5.87, 9.62, 10.93], [0.43, 10.3, 7.24], [4.76, 0.64, 3.02], [9.47, 6.02, 1.62], [5.29, 9.08, 4.48], [8.53, 2.58, 4.84], [1.6, 0.69, 5.41], [4.72, 6.94, 10.69], [3.0, 5.69, 2.14], [10.64, 4.15, 10.8], [4.97, 5.78, 3.94], [3.69, 4.37, 10.93], [5.82, 1.04, 0.32], [1.95, 8.27, 0.17], [2.53, 3.05, 6.87], [7.08, 7.19, 3.18], [4.37, 0.81, 6.02], [2.89, 1.47, 11.01], [6.62, 10.23, 2.33], [10.26, 8.31, 0.43], [5.73, 2.8, 4.49], [0.95, 10.43, 1.66], [4.85, 11.27, 8.81], [7.04, 6.98, 5.71], [2.44, 0.67, 8.29], [2.34, 5.41, 5.51], [4.8, 3.31, 1.98], [8.16, 9.49, 4.58], [3.59, 10.6, 0.9], [7.55, 7.95, 0.81], [9.23, 5.21, 4.67], [0.56, 5.35, 3.32], [6.14, 6.86, 8.18], [6.1, 5.6, 1.05], [11.29, 6.79, 5.65], [2.66, 7.7, 4.32], [7.88, 3.01, 0.44], [11.12, 7.91, 9.26], [1.84, 7.6, 7.44], [4.4, 2.64, 8.84], [9.88, 10.43, 9.09], [4.69, 8.18, 2.08], [9.72, 10.1, 2.47], [4.86, 4.73, 6.43], [3.83, 8.8, 8.72], [0.05, 3.29, 5.26], [10.93, 1.07, 3.39], [1.54, 3.13, 9.48], [0.54, 4.89, 7.67], [9.63, 7.61, 3.66], [8.11, 8.51, 9.61], [6.91, 0.32, 4.78], [8.39, 10.75, 0.26], [2.75, 10.32, 3.68], [7.38, 0.23, 9.09], [6.19, 4.64, 9.26], [1.17, 10.57, 10.08], [7.38, 4.47, 6.62], [0.66, 7.9, 2.43]]}}, "density": {"method": "The volume that VASP's r²SCAN gave after the learned potential's quench.", "known_error": "Against 31 measured amorphous metals it was 3% high on average, and its root-mean-square error in a change was 9%.", "g_per_cm3": 16.1}, "resistivity": {"method": "Calculated by the Kubo–Greenwood formula, in r²SCAN without spin, by our plane-wave PAW DFT code, at 500 eV on a shifted 3×3×3 mesh. The formula's delta function is broadened to a half-width of 0.1 eV at 1/e of its height. The conductivity is averaged over the axes. The structure is VASP's relaxed one, with no thermal motion, so the temperature enters only by the Fermi function. Spin–orbit coupling, localisation beyond the cell, and a real sample's impurities, voids and surfaces are left out.", "known_error": "It narrowly missed our bar on 93 measured amorphous metals with under 40% of Mn, Fe and Co. It was about 10% low on average, and the root-mean-square error of the logarithm was 26% (32% among films), against 53% for one constant. By a split made afterwards, the 71 that are based on transition metals give 21% against 28%, with 83% of clearly different pairs in the right order, where our bar is 85%. All ten that measure over 300 µΩ cm came out at 0.4 to 0.7 of that. Only one of the 93 held nitrogen, and none was a boride or phosphide of an early transition metal.", "at_300_k_microohm_cm": 181.0, "at_other_broadenings_microohm_cm": {"0.05 eV": 194.0, "0.2 eV": 167.0, "0.4 eV": 165.0}, "notes_on_the_results": {"cautions": ["Among the checked alloys that were calculated at 100 to 200 µΩ cm, one constant did as well as this method (22%), so a small difference from another such alloy may not be real."]}}, "density_of_states": {"method": "Our sums over the same levels, in r²SCAN without spin, by our plane-wave PAW DFT code, each broadened by exp(−x²/s²) with s = 0.15 eV, and counting both spins.", "known_error": "It wasn't checked against measurements. A measured Sommerfeld coefficient is larger than the bare one, by the electrons' coupling to vibrations and spins.", "at_the_fermi_level_per_ev_and_atom": 0.51}, "run_times": ["r²SCAN ground state and Kubo–Greenwood sums in our DFT code (100 atoms): 195 s on 16 vCPUs (AMD EPYC)."]}